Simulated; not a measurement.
{"formula": "Ag2CdSnSeS3", "space_group": "Cm", "property": "point defect", "of": {"defect": "N on Se's site"}, "method": {"name": "HSE06 supercell at one k-point, with the atoms held where r²SCAN+rVV10 left them after a search in PBEsol, and corrected for its size", "program": "VASP 6.6.1, with our DFT code for the band gap and the permittivities, our DFT code for the step to the valence-band top, and pydefect 0.10.1 for the correction", "known_error": "Only two deep acceptors' levels were checked, which were 0.06 and 0.13 eV deeper than measured. Any check of this hybrid's levels against measurement, here or in the notes, used r²SCAN's step from the supercell's highest filled level to the valence-band top. None was repeated with the hybrid's own step, which is used here. That step is calculated in our DFT code, and is taken to be the same in VASP."}, "notes": ["Charges from +1 to −1 were calculated, in a supercell of 48 atoms whose images lie 10.9 Å apart. There, at one mean-value k-point, away from Γ, VASP relaxed seven defect structures with PBEsol, and then, with r²SCAN+rVV10, the best at each charge that the defect held. A relaxation stops, often at its first step in the second functional, once it is predicted to gain under 4 meV more in the first or 8 meV in the second, and that gain is counted. One that runs out of steps may have up to 50 meV left. The size correction (after Kumagai and Oba) uses a static permittivity of 9.0 to 10.1 by axis, from our DFT code's perturbation theory with r²SCAN. That functional gives this crystal a direct gap of only 0.52 eV, so the permittivity is a rough one, from a coarse k-mesh that avoids the points of high symmetry.", "Only the nearest neighbours are listed, so longer bonds may be left out.", "The remaining notes are on the crystal's structure and ground state.", "r²SCAN+rVV10 puts Cu's and Ag's filled d levels too high, so such a compound's gap is typically 0.6 to 1.1 eV too narrow, and can close."], "structure": {"cell": {"a": 8.214, "b": 8.092, "c": 7.252, "beta": 124.16}, "sites": [["Ag", "4b", 0, 0.2295, 0], ["Cd", "2a", 0.4849, 0, 0.481], ["Sn", "2a", 0.9853, 0, 0.4856], ["Se", "2a", 0.3576, 0, 0.7452], ["S", "2a", 0.8603, 0, 0.7182], ["S", "4b", 0.3681, 0.261, 0.2417]], "relaxed_in": "r²SCAN+rVV10", "starting_structure": "a calculated one from the Open Quantum Materials Database"}, "values": {"host_band_gap_eV": 1.13, "stable_charges": [0, -1], "transition_levels": [{"charges": "0/-1", "above_valence_band_eV": 0.47, "below_conduction_band_eV": 0.65}]}, "ground_state": {"method": "r²SCAN+rVV10", "program": "our DFT code", "energy_above_hull_meV_per_atom": 23, "magnetic_order": "none"}, "notes_on_the_results": {"notes": ["VASP then ran HSE06 on two of the defect's structures and on the perfect cell, with the atoms held. Those are the states that were stable in r²SCAN or might become so, and the hybrid hasn't tested any other charge. The valence-band top is the perfect cell's highest level, moved by HSE06's own step from its k-point to the true top, and the gap of 1.1 eV is HSE06's by our DFT code. These values leave out spin–orbit coupling, which hardly changes the ground state's gap. The step from the perfect cell's highest filled level to the valence-band top is 0.20 eV, by two HSE06 runs in our DFT code on r²SCAN+rVV10's structures: the perfect supercell at its one k-point, and the crystal's own cell on a k-mesh. Having only one k-point shifts that level, usually downwards through the exact exchange, and counting the step from it cancels that error.", "As the Fermi level rises through the gap, the defect's charge goes from 0 to −1. (0/−1) lies 0.47 eV above the valence-band top and 0.65 eV below the conduction-band bottom. No positive state was found to be stable in the gap.", "Counting from the valence-band top, the study from r²SCAN+rVV10's energies, in the same gap, has (0/−1) at 0.67 eV.", "At a charge of −1, it has 1 Sn at 2.00 Å, 1 Cd at 2.18 Å and 2 Ag at 2.23 Å, where Se had 1 Sn at 2.54 Å, 1 Cd at 2.65 Å and 2 Ag at 2.67 Å. At a charge of 0, with one unpaired electron and 46% of the atoms' spin on one N, it has 1 Sn at 2.04 Å, 2 Ag at 2.17 Å and 1 Cd at 2.24 Å, where Se had 1 Sn at 2.54 Å, 1 Cd at 2.65 Å and 2 Ag at 2.67 Å, and lies 0.4 Å off the site, and 2 Ag atoms have moved 0.9 Å towards the defect's site."]}, "run_times": {"this_property": ["Our DFT code, r²SCAN single point, 2 runs (8 atoms): 11 s (60 k-points) and 22 s (180 k-points) on 4 vCPUs (AMD EPYC).", "Our DFT code, r²SCAN single point with band energies (8 atoms, 128 k-points, bands at 172 k-points): 14 s on 16 vCPUs (AMD EPYC).", "Our DFT code, r²SCAN single point with band energies, 2 runs (8 atoms): 13 s (100 k-points, bands at 4 k-points) and 18 s (128 k-points, bands at 5 k-points) on 4 vCPUs (AMD EPYC).", "Our DFT code, HSE06 single point with band energies (8 atoms, 75 k-points, bands at 1 k-point): 82 s on 16 vCPUs (AMD EPYC).", "Our DFT code, r²SCAN DFPT permittivity and Born charges with their ground state (8 atoms, 45 k-points): 95 s on 16 vCPUs (AMD EPYC).", "Our DFT code, r²SCAN DFPT Γ-point phonons with their ground state (8 atoms, 45 k-points): 7.3 min on 16 vCPUs (AMD EPYC).", "pydefect, finite-size charge corrections, 11 runs: 2 to 3 s each on 4 vCPUs, summing to 24 s.", "Our DFT code, HSE06 single point of the perfect supercell for the step to the valence-band top (48 atoms, 1 k-point): 38 s on 16 vCPUs (Intel Xeon).", "Our DFT code, HSE06 single point with band edges for the step to the valence-band top (8 atoms, 125 k-points): 37 s on 16 vCPUs (Intel Xeon).", "Its runs, timed or not, include those on the perfect crystal, and the semilocal search for the defect's structures."]}}